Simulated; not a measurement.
{"formula": "BeSeO4·4H2O", "space_group": "Cmce", "property": "electric field gradients and quadrupole couplings", "method": {"name": "r²SCAN+rVV10", "program": "dft", "known_error": "In our tests on 74 crystals, 83 quadrupole couplings of various elements lay typically 10% from the measured ones, and within 25% four times in five, though small ones can be far off."}, "notes": ["The gradients are for atoms at rest. Vzz is the tensor's principal value of largest size. A coupling is the size of eQVzz/h, for the isotope's tabulated quadrupole moment Q (Stone, IAEA, INDC(NDS)-0833, 2021). A site's number counts its element's sites in the structure's order.", "Our tests had no ²H. Where water or a CH₃, NH₃ or NH₄ group turns, a measured coupling is an average, and can be far smaller.", "The remaining notes are on the crystal's structure and ground state.", "In a crystal of molecules, the gap in r²SCAN+rVV10 was typically 35 to 45% narrower than by G₀W₀ in our tests."], "structure": {"cell": {"a": 12.099, "b": 11.337, "c": 10.346}, "sites": [["Be", "8f", 0, 0.252, 0.2256], ["H", "16g", 0.0668, 0.073, 0.1499], ["H", "16g", 0.0669, 0.1245, 0.5735], ["H", "16g", 0.1411, 0.155, 0.8295], ["H", "16g", 0.1462, 0.2059, 0.3618], ["Se", "8d", 0.2456, 0, 0], ["O", "8f", 0, 0.1229, 0.1627], ["O", "8f", 0, 0.136, 0.628], ["O", "16g", 0.1162, 0.2345, 0.8017], ["O", "16g", 0.1677, 0.0173, 0.8708], ["O", "16g", 0.1763, 0.1178, 0.4839]], "relaxed_in": "r²SCAN+rVV10", "starting_structure": "a calculated one from the Materials Project"}, "values": {"sites": {"Be": {"Vzz_1e21_V_per_m2": 0.068, "asymmetry": 0.73, "isotope": "9Be", "quadrupole_coupling_size_MHz": 0.087, "highest_NQR_line_MHz": 0.047}, "H1": {"Vzz_1e21_V_per_m2": 2.82, "asymmetry": 0.15, "isotope": "2H", "quadrupole_coupling_size_MHz": 0.195, "highest_NQR_line_MHz": 0.154}, "H2": {"Vzz_1e21_V_per_m2": 2.82, "asymmetry": 0.13, "isotope": "2H", "quadrupole_coupling_size_MHz": 0.195, "highest_NQR_line_MHz": 0.152}, "H3": {"Vzz_1e21_V_per_m2": 2.91, "asymmetry": 0.18, "isotope": "2H", "quadrupole_coupling_size_MHz": 0.201, "highest_NQR_line_MHz": 0.16}, "H4": {"Vzz_1e21_V_per_m2": 3.07, "asymmetry": 0.14, "isotope": "2H", "quadrupole_coupling_size_MHz": 0.212, "highest_NQR_line_MHz": 0.167}, "Se": {"Vzz_1e21_V_per_m2": -1.03, "asymmetry": 0.64}, "O1": {"Vzz_1e21_V_per_m2": -13.2, "asymmetry": 0.55, "Vzz_axis": "at 88° to the line to its nearest atom, an H", "isotope": "17O", "quadrupole_coupling_size_MHz": 8.19, "highest_NQR_line_MHz": 2.33}, "O2": {"Vzz_1e21_V_per_m2": -12.2, "asymmetry": 0.66, "Vzz_axis": "at 83° to the line to its nearest atom, an H", "isotope": "17O", "quadrupole_coupling_size_MHz": 7.55, "highest_NQR_line_MHz": 2.11}, "O3": {"Vzz_1e21_V_per_m2": -13.4, "asymmetry": 0.59, "Vzz_axis": "at 85° to the line to its nearest atom, an H", "isotope": "17O", "quadrupole_coupling_size_MHz": 8.28, "highest_NQR_line_MHz": 2.34}, "O4": {"Vzz_1e21_V_per_m2": 17.1, "asymmetry": 0.19, "Vzz_axis": "towards a neighbouring Se", "isotope": "17O", "quadrupole_coupling_size_MHz": 10.6, "highest_NQR_line_MHz": 3.15}, "O5": {"Vzz_1e21_V_per_m2": 17.2, "asymmetry": 0.15, "Vzz_axis": "towards a neighbouring Se", "isotope": "17O", "quadrupole_coupling_size_MHz": 10.6, "highest_NQR_line_MHz": 3.17}}}, "ground_state": {"method": "r²SCAN+rVV10", "program": "dft", "energy_above_hull_meV_per_atom": 0, "magnetic_order": "none"}, "notes_on_the_results": {"notes": ["By Löwdin's projections, O3's p orbital along the axis of Vzz holds 1.92 electrons, and the two across it 1.56 each on average; O4's p orbital along the axis of Vzz holds 1.37 electrons, and the two across it 1.80 each on average; O5's p orbital along the axis of Vzz holds 1.37 electrons, and the two across it 1.81 each on average. These counts move charge from anions to cations, so they compare only between sites with like neighbours, and to about 0.03 electron. In our tests such counts followed large changes of a gradient, but not always those of about 10%."]}, "run_times": {"this_property": ["r²SCAN+rVV10 single point with electric field gradients (72 atoms, 60 k-points): 53 s on 16 vCPUs (Intel Xeon).", "r²SCAN+rVV10 single point (72 atoms, 60 k-points): 45 s on 16 vCPUs (Intel Xeon).", "Together these used 26 vCPU-minutes."]}}